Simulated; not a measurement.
{"formula": "Ba4GaBi4", "space_group": "P4_2/nmc", "property": "band gap", "method": {"name": "HSE06, without phonons or spin–orbit coupling", "program": "dft", "known_error": "In our tests HSE06 closed several narrow gaps, of up to 0.3 eV, and an optical one of 0.75 eV. A zero can also be false where the real crystal has a lower symmetry."}, "structure": {"origin_choice": 2, "cell": {"a": 10.095, "c": 7.262}, "sites": [["Ba", "8g", 0.25, 0.0117, 0.5474], ["Ga", "2a", 0.75, 0.25, 0.75], ["Bi", "8g", 0.25, 0.5158, 0.0424]], "relaxed_in": "r²SCAN+rVV10", "starting_structure": "a calculated one from the Alexandria database"}, "values": {"band_gap_eV": 0.0, "band_gap_with_spin_orbit_eV": null}, "ground_state": {"method": "r²SCAN+rVV10", "program": "dft", "energy_above_hull_meV_per_atom": 39, "band_gap_eV": 0.0, "band_gap_with_spin_orbit_eV": 0.0, "magnetic_order": "none"}, "notes_on_the_results": {"notes": ["HSE06 with spin–orbit coupling wasn't run, since so plain a metal would have no gap with it either.", "The remaining notes are on the crystal's structure and ground state.", "Spin–orbit coupling takes the ground state's density of states at the Fermi level from 0.52 to 0.39 per eV per atom."]}, "run_times": {"this_property": ["HSE06 single point with band energies (18 atoms, 36 k-points, bands at 7 k-points): 70 s on 32 vCPUs (Intel Xeon)."]}}